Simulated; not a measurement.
{"material": "amorphous Ge₂₂Sb₁₄Sn₅Se₅₉", "family": "infrared chalcogenide glasses", "design": {"base": "Se", "second": "Ge", "second_percent": 22, "third": "Sn", "third_percent": 5, "fourth": "Sb", "fourth_percent": 14}, "nominal_atomic_percent": {"Ge": 22.0, "Sb": 14.0, "Se": 59.0, "Sn": 5.0}, "method": "One cell of this glass, which learned potentials quenched from the melt and DFT then relaxed. One cell's values scatter about the glass's. The melts were cooled under a load, which was chosen to bring six trial glasses near their measured densities. So fast a quench leaves more disorder than a real glass has, and the composition may really crystallise or unmix. VASP then calculated the cells in r²SCAN+rVV10 at one k-point, without spin. A cell counts as relaxed if no force is over 0.15 eV/Å. A learned potential proposes how the ions follow a strain or a field, and directions in which it slides are pinned. That can leave one cell's modulus a fifth too high. The moduli are Voigt's averages, an upper bound. Neighbours are counted within 0.4 Å of the sum of their covalent radii but not across four-membered rings, and their means are over the atoms. The mean bond length averages each kind of bond's median. The formation energy is from the elements' crystals and molecules, whose runs had their own cutoff and k-meshes, with no correction. The electrons' responses are plain r²SCAN's. The spectrum is of independent electrons on a finer mesh, with the empty bands raised by HSE06's shift. Tauc's line is fitted where α is 100,000 to 400,000 per cm. The index is at 1550 nm, from that spectrum alone. The index leaves out the defects' absorption, below the Tauc gap or under 0.25 eV in r²SCAN. A nearly gapless cell's index can be a fifth from the others'.", "check_against_measurements": {"summary": "Against measurements on chalcogenide films and glasses, this method's mean error, and its root-mean-square error in a change, were: density 3% low and 4% (32 cases, and 1 with no value); Young's modulus 14% low and 20% (32 cases); index 7% high and 11% (18 cases); dielectric constant κ 4% high and 24% (8 cases, and 2 with no value); Tauc gap 22% low and 29% (27 cases). Over amorphous materials of all sorts, they were 1% high and 2% for 50 bond lengths, and 1% high and 13% for 53 coordination numbers. Between like materials the Tauc gap did no better than predicting no change. There were too few cases to judge dielectric constant κ. No formation energy or thermal conductivity was compared.", "properties": {"density": {"bar": "met", "least_change_taken_as_resolved": "10%"}, "Young's modulus": {"bar": "missed, with an error in a change of 20%, against a bar of 13% and 44% for predicting no change", "least_change_taken_as_resolved": "22%"}, "refractive index": {"bar": "missed, with an error in a change of 11%, against a bar of 3.5% and 22% for predicting no change", "least_change_taken_as_resolved": "13%"}, "mean bond length": {"bar": "missed, with an error in a change of 2.7% among films, against a bar of 2% and 22% for predicting no change", "least_change_taken_as_resolved": "4%"}, "mean coordination number": {"bar": "missed, with an error in a change of 13% (15% among films), against a bar of 10% and 69% for predicting no change", "least_change_taken_as_resolved": "17%"}}, "failed": {"Tauc gap, between like materials": "an error in a change of 29%, against a bar of 9% and 24% for predicting no change"}}, "atoms_in_the_cell": {"Ge": 22, "Sb": 14, "Se": 59, "Sn": 5}, "density_g_per_cm3": 4.765, "youngs_modulus_gpa": 19.392, "mean_coordination": 2.66, "mean_bond_length_angstrom": 2.522, "formation_energy_ev_per_atom": -0.196, "refractive_index": 3.038, "tauc_gap_ev": 1.132, "bulk_modulus_gpa": 14.812, "shear_modulus_gpa": 7.564, "electronic_dielectric_constant": 8.9, "hse06_gap_between_levels_at_gamma_ev": 1.191, "failures": ["It gave no ions' response. The learned potential, which proposes the ions' moves, kept sliding into other minima."], "structure_from_the_learned_potential": {"cubic_cell_side_angstrom": 14.318, "positions_angstrom": {"Ge": [[11.838, 9.828, 10.891], [9.895, 7.111, 9.604], [10.485, 6.628, 4.074], [13.919, 4.676, 0.269], [11.959, 9.343, 3.972], [0.77, 13.163, 0.967], [5.822, 2.581, 4.698], [2.248, 3.2, 4.846], [0.046, 3.039, 2.248], [4.08, 8.472, 2.7], [6.829, 8.103, 4.336], [0.077, 1.595, 13.062], [12.036, 14.299, 11.092], [2.791, 6.694, 12.987], [6.158, 11.251, 5.526], [9.096, 3.621, 3.548], [9.555, 14.273, 2.023], [2.052, 7.91, 9.684], [5.901, 13.325, 9.943], [6.128, 1.854, 1.223], [3.951, 1.721, 9.457], [6.178, 7.811, 13.78]], "Sb": [[8.494, 0.299, 12.598], [11.375, 13.595, 4.705], [13.7, 8.04, 7.091], [9.666, 3.829, 8.809], [11.222, 8.617, 0.563], [0.572, 11.941, 11.967], [11.879, 3.861, 11.833], [4.422, 14.292, 13.374], [11.666, 3.179, 4.215], [2.925, 11.717, 3.115], [13.843, 8.98, 13.752], [14.285, 0.708, 5.376], [7.123, 5.605, 11.461], [2.525, 4.754, 8.567]], "Se": [[9.269, 3.383, 11.377], [10.691, 10.538, 12.836], [8.589, 2.18, 1.517], [12.189, 1.957, 9.46], [11.595, 10.746, 2.136], [5.715, 10.186, 3.072], [1.088, 0.276, 11.366], [5.272, 3.534, 2.577], [5.589, 2.353, 13.309], [1.002, 6.569, 5.791], [1.421, 1.231, 0.708], [3.688, 11.71, 6.132], [11.63, 5.546, 9.194], [7.776, 3.599, 5.536], [1.939, 9.316, 3.232], [6.461, 12.832, 12.292], [12.006, 1.627, 13.377], [11.122, 1.482, 6.108], [5.898, 0.283, 4.869], [1.881, 4.492, 2.921], [0.205, 3.232, 6.14], [0.636, 3.813, 12.498], [4.21, 3.683, 6.12], [3.596, 12.877, 9.918], [9.662, 13.606, 10.611], [8.862, 13.316, 4.04], [13.087, 11.665, 10.052], [9.944, 8.688, 5.092], [9.251, 12.909, 0.18], [3.989, 8.391, 0.271], [2.63, 11.854, 0.336], [5.696, 7.863, 11.443], [13.254, 12.663, 13.869], [6.429, 9.034, 6.58], [13.035, 7.906, 11.509], [11.106, 5.17, 5.831], [3.964, 7.006, 8.526], [0.679, 6.006, 9.904], [13.504, 10.185, 5.518], [0.82, 6.841, 0.361], [12.525, 7.225, 2.93], [8.881, 5.789, 2.55], [9.336, 7.095, 11.92], [0.362, 12.517, 3.187], [6.943, 11.747, 8.588], [8.097, 6.075, 8.478], [4.592, 6.689, 4.109], [7.639, 9.47, 0.095], [2.422, 8.88, 11.774], [5.323, 13.969, 1.478], [11.66, 5.245, 14.187], [6.354, 1.285, 9.613], [10.439, 9.341, 8.994], [6.709, 5.543, 14.108], [1.129, 9.601, 8.317], [4.105, 3.943, 10.472], [2.392, 0.871, 4.26], [0.65, 13.952, 7.607], [11.872, 0.428, 2.413]], "Sn": [[0.534, 1.95, 8.977], [4.477, 10.586, 8.621], [8.167, 9.749, 11.775], [3.062, 8.304, 6.068], [3.805, 0.096, 6.651]]}}, "structure_relaxed_by_dft": {"cubic_cell_side_angstrom": 14.392, "positions_angstrom": {"Ge": [[11.711, 9.817, 10.79], [9.753, 7.05, 9.651], [10.609, 6.657, 3.95], [14.202, 4.694, 0.361], [12.036, 9.45, 3.81], [0.746, 13.304, 0.774], [5.914, 2.607, 4.818], [2.261, 3.114, 4.936], [0.119, 2.989, 2.271], [4.076, 8.576, 2.719], [6.855, 8.08, 4.389], [0.293, 1.73, 12.969], [12.232, 0.153, 11.087], [2.824, 6.586, 13.329], [6.134, 11.276, 5.503], [9.236, 3.624, 3.541], [9.912, 14.326, 2.235], [1.972, 7.821, 9.674], [5.927, 13.351, 10.075], [6.226, 1.821, 1.336], [3.806, 1.641, 9.596], [6.109, 7.915, 13.85]], "Sb": [[8.652, 0.275, 12.843], [11.21, 13.538, 5.739], [13.746, 8.102, 6.97], [9.684, 3.711, 9.058], [11.325, 8.952, 0.284], [0.323, 11.53, 11.949], [12.076, 4.061, 11.972], [4.55, 14.318, 13.489], [11.829, 3.074, 3.948], [2.855, 11.884, 2.969], [14.026, 9.142, 13.514], [14.044, 0.709, 5.445], [7.099, 5.575, 11.702], [2.457, 4.629, 8.564]], "Se": [[9.456, 3.479, 11.676], [10.59, 10.714, 12.73], [8.647, 2.086, 1.642], [12.324, 2.145, 9.518], [11.769, 10.924, 2.003], [5.809, 10.189, 3.058], [1.228, 0.436, 11.299], [5.277, 3.451, 2.679], [5.683, 2.331, 13.499], [1.001, 6.737, 5.607], [1.505, 1.247, 0.6], [3.677, 11.79, 6.184], [11.521, 5.564, 9.158], [7.882, 3.717, 5.526], [1.953, 9.462, 3.245], [6.633, 12.883, 12.404], [12.265, 1.715, 13.279], [11.276, 1.695, 6.185], [6.038, 0.311, 5.129], [1.945, 4.416, 2.996], [0.254, 3.301, 6.206], [0.794, 3.999, 12.615], [4.246, 3.724, 6.182], [3.658, 12.755, 10.184], [9.815, 13.833, 10.756], [9.15, 13.303, 4.213], [13.022, 11.625, 9.997], [9.959, 8.779, 4.825], [9.436, 12.992, 0.326], [3.93, 8.564, 0.272], [2.63, 11.929, 0.232], [5.638, 7.796, 11.505], [13.293, 12.866, 13.79], [6.495, 9.082, 6.61], [12.975, 7.936, 11.458], [11.121, 5.217, 5.694], [3.901, 6.942, 8.516], [0.523, 5.961, 9.718], [13.513, 10.303, 5.445], [1.045, 6.72, 0.67], [12.626, 7.341, 2.818], [9.043, 5.739, 2.42], [9.312, 7.11, 12.017], [0.337, 12.697, 3.019], [6.945, 11.823, 8.642], [7.931, 5.901, 8.7], [4.553, 6.741, 4.073], [7.63, 9.553, 0.019], [2.286, 8.717, 11.818], [5.431, 13.998, 1.534], [11.923, 5.289, 14.35], [6.225, 1.287, 9.841], [10.224, 9.269, 8.953], [6.585, 5.667, 14.336], [1.135, 9.585, 8.303], [4.027, 3.906, 10.512], [2.364, 0.802, 4.4], [0.412, 14.081, 7.707], [12.096, 0.748, 2.433]], "Sn": [[0.589, 1.989, 9.037], [4.481, 10.645, 8.623], [8.11, 9.731, 11.755], [3.069, 8.388, 6.132], [3.81, 0.118, 6.68]]}}, "run_times": ["melt and quench on a learned NEP in LAMMPS, and an anneal on PET-MAD-S 1.6, 6 runs (100 atoms): 1,146 to 1,485 s each on 4 vCPUs (AMD EPYC).", "r²SCAN+rVV10 relaxation in VASP, 6 runs (100 atoms): 583 to 2,507 s each on 16 vCPUs (AMD EPYC, Intel Xeon).", "r²SCAN response to a field in VASP, 4 runs (100 atoms): 938 to 5,186 s each on 16 vCPUs (AMD EPYC, Intel Xeon).", "r²SCAN+rVV10 force constants in VASP, 3 runs (100 atoms): 486 to 627 s each on 16 vCPUs (AMD EPYC, Intel Xeon).", "r²SCAN+rVV10 elastic constants in VASP, 6 runs (100 atoms): 813 to 1,473 s each on 16 vCPUs (AMD EPYC, Intel Xeon).", "HSE06 levels in VASP, 4 runs (100 atoms): 172 to 303 s each on 16 vCPUs (AMD EPYC).", "r²SCAN optical spectrum in VASP, 4 runs (100 atoms): 363 to 506 s each on 16 vCPUs (AMD EPYC, Intel Xeon).", "r²SCAN+rVV10 force constants in VASP, with no result: 287 s on 16 vCPUs (AMD EPYC)."]}